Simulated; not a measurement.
{"formula": "Ca3Ni6Zn2", "space_group": "Im-3m", "property": "plasma frequency and Fermi velocity", "method": {"name": "r²SCAN", "program": "The DFT code and BoltzTraP2 26.3.1", "known_error": "In our tests on 28 metals, its plasma frequencies missed the measured ones by 13% in the median and were mostly too high, most of all in the magnets Fe and FeSn, at 1.7 and 2.6 times the measured."}, "notes": ["BoltzTraP2 interpolated the bands from 165 irreducible k-points. The sums over the Fermi surface are at 300 K, without spin–orbit coupling. The plasma frequency is Drude's, unscreened. All electrons are taken to have one mean free path λ, which isn't calculated. Correlations that make electrons heavier are left out."], "values": {"plasma_frequency_eV": 2.16, "rms_fermi_velocity_1e5_m_per_s": 1.93, "resistivity_times_mean_free_path_1e-16_ohm_m2": 23.0}, "structure": {"cell": {"a": 8.847}, "sites": [["Ca", "12e", 0.2914, 0, 0], ["Ni", "24h", 0, 0.3359, 0.3359], ["Zn", "8c", 0.25, 0.25, 0.25]], "relaxed_in": "r²SCAN", "starting_structure": "a calculated one from the Alexandria database"}, "ground_state": {"method": "r²SCAN", "program": "dft", "energy_above_hull_meV_per_atom": 30, "magnetic_order": "none"}, "notes_on_the_results": {"notes": ["On their own k-mesh, these sums have 0.76 states per eV and atom at the Fermi level."]}, "run_times": {"this_property": ["r²SCAN single point with band energies (22 atoms, 5×5×5 k-mesh, bands at 16 k-points): 28 s on 4 vCPUs (Intel Xeon).", "r²SCAN single point with band energies, 6 runs (22 atoms, 5×5×5 k-mesh): from 11 s (bands at 35 k-points) to 75 s (bands at 320 k-points) on 16 vCPUs (Intel Xeon), summing to 4.1 min.", "BoltzTraP2, band interpolation and Boltzmann transport, 4 runs (22 atoms, 14 bands): from 4 s (165 irreducible k-points) to 6 s (16 irreducible k-points) on 4 vCPUs (AMD EPYC), summing to 20 s.", "Together these used 69 vCPU-minutes."]}}